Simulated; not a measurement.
{"formula": "Ti(SeO3)2", "space_group": "P2_1/c", "property": "lattice thermal conductivity", "of": {"temperature_K": 600}, "method": {"name": "the phonons' Boltzmann equation with three-phonon, four-phonon and isotope scattering, and wave-like tunnelling between branches, on forces from r²SCAN", "program": "The DFT code, phono3py 4.13 and FourPhonon 1.3, with our own scripts for the force constants", "known_error": "In our tests near 300 K, some in PBEsol, crystals that were too anharmonic for this method or had imaginary modes came out at 0.3 to 4 times the measured value."}, "notes": ["An element's sites are numbered in the order in which the structure lists them.", "Wavevectors q are in the reciprocal axes of the conventional cell.", "The remaining notes are on the crystal's structure and ground state.", "The gap in r²SCAN is typically 20 to 30% too narrow, by our tests."], "caution": "Some of these results are doubtful; see the notes after them.", "values": {"conductivity_W_per_m_K": null}, "structure": {"cell": {"a": 4.772, "b": 8.333, "c": 6.846, "beta": 110.92}, "sites": [["Ti", "2a", 0, 0, 0], ["Se", "4e", 0.3655, 0.1419, 0.6786], ["O", "4e", 0.1003, 0.053, 0.7526], ["O", "4e", 0.26, 0.1615, 0.1715], ["O", "4e", 0.3342, 0.6538, 0.5931]], "relaxed_in": "r²SCAN", "starting_structure": "a measured one from the Crystallography Open Database"}, "ground_state": {"method": "r²SCAN", "program": "dft", "energy_above_hull_meV_per_atom": 0, "magnetic_order": "none"}, "notes_on_the_results": {"notes": ["The conductivity isn't settled, since at 600 K the calculated widths of its phonons are on average 12.3% of their frequencies, and we trust this perturbation theory only up to 8%. Without four-phonon scattering, whose calculated rates are unsure once they are so high, the mean width would be 7.3%. The fitted force constants give no imaginary phonon.", "The solution itself came to 1.23 W/(m K), as a mean over directions. That and the figures below may be far off, and count as no values. In our tests, crystals that were too anharmonic mostly came out at 0.4 to 0.9 times their measured conductivities, but CuI at 4 times. The force constants were fitted to the forces in 78 randomly displaced supercells, with Born charges found by perturbation theory with r²SCAN.", "By direction, the solution came to 1.37 W/(m K) along a, 1.33 along b and 0.93 along c, and its principal values are 0.93, 1.33 and 1.43. The lowest lies along c.", "The heat capacity is 2.68 MJ/(m³ K). In displacements as large as classical thermal motion's, the cubic forces are 22% of the harmonic ones. The strongest bonds set that figure, which says little of a loosely held atom. Over all the modes, most of which carry little heat, the phonons' widths are on average 12.3% of their frequencies, and would be 7.3% without four-phonon scattering. Four-phonon collisions make 40% of the scattering of those that carry the heat.", "Half of the heat is carried by phonons below 95 cm⁻¹, and nine tenths below 425, in a spectrum that reaches 920 and whose widest gap runs from 566 to 630. Half is carried by free paths of over 0.59 nm, in modes that hold 7.6% of the heat capacity. Half is carried by phonons that are faster than 1.8 km/s, and half by those that live longer than 0.35 ps. These medians follow whichever modes still carry the heat, so more scattering can raise them.", "By frequency, in steps of 100 cm⁻¹ from zero, the shares of the heat are 51, 16, 12, 10, 3, 3 and 1%, with 4% above 700. By branch, counted from the lowest at each wavevector, the first 6 carry 9, 11, 13, 5, 7 and 4%, and the other 48 together 52%.", "These are the 8 modes with the largest shares of the heat on this mesh of 385 wavevectors, each with its number of equivalent wavevectors, its frequency, speed and lifetime, and their joint share: branch 3 at q = (1/11, 0, −1/7), ×2, 29 cm⁻¹, 4.4 km/s, 3.8 ps, 2.8%; branch 3 at q = (0, 1/5, 0), ×2, 35 cm⁻¹, 4.0 km/s, 3.6 ps, 2.6%; branch 3 at q = (0, 0, 1/7), ×2, 29 cm⁻¹, 4.2 km/s, 2.8 ps, 1.9%; branch 2 at q = (0, 1/5, 1/7), ×4, 24 cm⁻¹, 2.8 km/s, 2.7 ps, 1.4%; branch 1 at q = (0, 0, 1/7), ×2, 18 cm⁻¹, 2.4 km/s, 5.8 ps, 1.3%; branch 2 at q = (0, 0, 1/7), ×2, 26 cm⁻¹, 3.2 km/s, 2.3 ps, 0.9%; branch 5 at q = (2/11, 0, −1/7), ×2, 60 cm⁻¹, 4.5 km/s, 1.5 ps, 0.8%; branch 2 at q = (1/11, 1/5, 0), ×4, 29 cm⁻¹, 2.6 km/s, 1.5 ps, 0.7%. The modes nearest Γ also stand for the longer waves that the mesh misses, so their shares, and those of the lowest frequencies, depend on the mesh. The four-phonon rates are sampled at random, so the lifetime and share of a mode that is scattered mostly that way can be far off.", "It would be 34% higher without four-phonon scattering, the same with one isotope of each element, and the same by relaxation times, which treat every collision as resisting the flow. Tunnelling between modes gives 68% of it, or 0.83 W/(m K), which is left out of the shares of the heat above. Our own correction for the longest sound waves, which phono3py's mesh samples poorly, gives 2% of the conductivity. In grains of 100 nm, whose walls scatter every phonon, it is 1.22 W/(m K), or 99% as much. Of the heat in those grains, tunnelling aside, half is carried below 100 cm⁻¹ and nine tenths below 429, and the lowest three branches carry 31%. With the bulk crystal's tunnelling, the conductivity within such a grain is 1.36 W/(m K) along a, 1.32 along b and 0.92 along c. Tunnelling isn't calculated again for the mean values without four-phonon scattering, with one isotope of each element and in grains, but is held at 0.83 W/(m K).", "By the fitted force constants, the lowest optical mode at Γ is 32 cm⁻¹, with 55% of its kinetic energy on O (27% on O1 and 16% on O2), 26% on Se and 19% on Ti; and the lowest mode of the waves that double the cell, at q = (0, 1/2, 0), is 26 cm⁻¹, with 43% of its kinetic energy on O (17% on O1 and 13% on O2), 40% on Se and 17% on Ti. Under 40 cm⁻¹ the fit can be off by tens of cm⁻¹, and can hide a weak instability.", "At 600 K its phonons are strongly damped. Heat then also shifts their frequencies, which is left out, and can change the value by a third or more.", "A separate calculation of its harmonic spectrum, by frozen waves, found no imaginary mode at its own wavevectors."]}, "run_times": {"this_property": ["Drawing of randomly displaced supercells: 2 s on 4 vCPUs (Intel Xeon).", "r²SCAN single point, 66 runs: from 8 s (72 atoms, 4 k-points) to 42 s (90 atoms, 6 k-points) on 16 vCPUs, summing to 16 min.", "r²SCAN single point, 16 runs: from 18 s (54 atoms, 4 k-points) to 29 s (90 atoms, 2 k-points) on 4 vCPUs (AMD EPYC), summing to 6.8 min.", "r²SCAN DFPT permittivity and Born charges with their ground state (18 atoms, 60 k-points, further k-points of its own for the field's response): 15 s on 16 vCPUs (AMD EPYC).", "phono3py and FourPhonon, phonon Boltzmann transport with three-phonon scattering and randomly sampled four-phonon processes, after a fit of force constants to given forces (18 atoms, 385 three-phonon q-points): 6.3 min on 16 vCPUs (AMD EPYC).", "Together these used 6.6 vCPU-hours."]}}